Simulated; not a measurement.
{"formula": "Ta2NbW", "space_group": "P4/mmm", "property": "relaxed structure and formation energy", "method": {"name": "r²SCAN", "program": "dft", "known_error": "On alloys and other crystals with few anions or none in our tests, it missed measured formation enthalpies by 0.05 eV per atom and volumes by 1.5% on average. Its competing phases and elements may have used any of our builds. Put on one zero, their energies agreed within 0.13 meV per atom in nine of ten, but about one magnetic run in fifty ended in another state."}, "notes": ["A learned potential took the relaxation's first steps, and DFT finished it. No distortion of lower symmetry was looked for, except any that an order of spins or orbitals brings, so the crystal may be unstable against one.", "The values with spin–orbit coupling rest on a further run, with no atom moved. All the others leave it out.", "The hull is built from a list of measured and predicted phases of these elements, in the same method. Most of those were relaxed by a learned potential and then loosely by DFT, which in a few left the potential's cell as it was.", "In our tests the cohesive energies of 22 transition metals missed by 0.4 eV per atom on average, and a compound carries its elements' errors in proportion.", "The states at the Fermi level are averaged over about 0.1 eV.", "The formation energy is relative to bcc Ta, bcc Nb and bcc W."], "caution": "Some of these results are doubtful; see the notes after them.", "structure": {"cell": {"a": 3.253, "c": 6.578}, "sites": [["Ta", "2g", 0, 0, 0.2584], ["Nb", "1c", 0.5, 0.5, 0], ["W", "1d", 0.5, 0.5, 0.5]], "relaxed_in": "r²SCAN", "before_relaxation": {"source": "a calculated one from the Alexandria database", "space_group": "P4/mmm", "cell": {"a": 3.266, "c": 6.604}, "sites": [["Ta", "2g", 0, 0, 0.2577], ["Nb", "1c", 0.5, 0.5, 0], ["W", "1d", 0.5, 0.5, 0.5]]}}, "values": {"formation_energy_eV_per_atom": -0.042, "energy_above_hull_meV_per_atom": 17, "cohesive_energy_eV_per_atom": 7.62, "band_gap_eV": 0.0, "states_at_fermi_level_per_eV_per_atom": 1.07, "unenhanced_sommerfeld_coefficient_mJ_per_K2_per_mol_of_atoms": 2.52, "density_g_per_cm3": 15.24, "volume_Å3_per_atom": 17.4, "magnetic_order": "none", "formation_energy_with_spin_orbit_eV_per_atom": -0.04, "band_gap_with_spin_orbit_eV": 0.0, "states_at_fermi_level_with_spin_orbit_per_eV_per_atom": 1.08, "dimensions_of_bonding": 3, "is_polar": false, "nearest_neighbours_Å": {"Ta–W": 2.8, "Ta–Nb": 2.86}, "neighbours": {"Ta": "4 W at 2.80 Å, 4 Nb at 2.86 Å and 6 Ta (1 at 3.18, 4 at 3.25 and 1 at 3.40 Å)", "Nb": "8 Ta at 2.86 Å, 4 Nb at 3.25 Å and 2 W at 3.29 Å", "W": "8 Ta at 2.80 Å, 4 W at 3.25 Å and 2 Nb at 3.29 Å"}, "lowest_mixture_of_other_formulas": [{"formula": "Ta2W", "space_group": "I4/mmm", "share_of_atoms": 0.75, "formation_energy_eV_per_atom": -0.079, "structure_is_from": "Alexandria"}, {"formula": "Nb", "share_of_atoms": 0.25}], "energy_above_that_mixture_meV_per_atom": 17}, "notes_on_the_results": {"notes": ["Another structure of this formula, one from Alexandria in space group Fm-3m, lies 7 meV per atom below the crystal. That structure has a formation energy of −0.049 eV per atom and 17.4 Å³ per atom, and is listed with 4 atoms in its primitive cell. On its own mesh of k-points, that structure's gap is zero in r²SCAN.", "No lower state came from starting with parallel or opposed spins."]}, "run_times": {"relaxation_and_ground_state": ["The learned potential PET-MAD, first guess at the structure, which DFT may not use (4 atoms): 9 s on 4 vCPUs (Intel Xeon).", "r²SCAN single point, 16 runs: from 5 s (4 atoms, 486 k-points, light settings) to 21 s (8 atoms, 256 k-points, spin-polarised, light settings) on 4 vCPUs (AMD EPYC), summing to 2.8 min.", "r²SCAN relaxation (4 atoms, 512 k-points, 5 steps): 9 s on 4 vCPUs (AMD EPYC).", "r²SCAN relaxation (4 atoms, 2,800 k-points, 5 steps): 10 s on 16 vCPUs (AMD EPYC).", "r²SCAN single point with band energies (4 atoms, 576 k-points, bands at 269 k-points): 11 s on 4 vCPUs (AMD EPYC).", "r²SCAN single point with density of states (4 atoms, 2,000 k-points): 17 s on 4 vCPUs (AMD EPYC).", "r²SCAN+SOC single point with density of states (4 atoms, 2,000 k-points): 14 s on 16 vCPUs (AMD EPYC).", "Together these used 21 vCPU-minutes."]}}